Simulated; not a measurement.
{"formula": "La2Pd2Cu3", "space_group": "C2/m", "property": "relaxed structure and formation energy", "method": {"name": "r²SCAN", "program": "dft", "known_error": "On alloys and other crystals with few anions or none in our tests, it missed measured formation enthalpies by 0.05 eV per atom and volumes by 1.5% on average. Its competing phases and elements may have used any of our builds. Put on one zero, their energies agreed within 0.13 meV per atom in nine of ten, but about one magnetic run in fifty ended in another state."}, "notes": ["The hull is built from a list of measured and predicted phases of these elements, in the same method. Most of those were relaxed by a learned potential and then loosely by DFT, which in a few left the potential's cell as it was.", "In our tests the cohesive energies of 22 transition metals missed by 0.4 eV per atom on average, and a compound carries its elements' errors in proportion.", "The states at the Fermi level are averaged over about 0.1 eV.", "A label such as Cu1 counts that element's sites, in the structure's order.", "The formation energy is relative to double hcp La, fcc Pd (ferromagnetic in r²SCAN, unlike the real metal; the moments lower that metal by about 10 meV per Pd atom) and fcc Cu.", "Our list of phases has no other structure of this formula, so none was compared."], "structure": {"cell": {"a": 10.287, "b": 4.314, "c": 6.574, "beta": 104.93}, "sites": [["La", "4i", 0.3364, 0, 0.2723], ["Pd", "4i", 0.3859, 0, 0.809], ["Cu", "2a", 0, 0, 0], ["Cu", "4i", 0.0674, 0, 0.3791]], "relaxed_in": "r²SCAN", "before_relaxation": {"source": "a calculated one from the Alexandria database", "space_group": "C2/m", "cell": {"a": 10.159, "b": 4.422, "c": 6.584, "beta": 110.05}, "sites": [["La", "4i", 0.3461, 0, 0.2576], ["Pd", "4i", 0.3704, 0, 0.7942], ["Cu", "2a", 0, 0, 0], ["Cu", "4i", 0.0903, 0, 0.4074]]}}, "values": {"formation_energy_eV_per_atom": -0.455, "energy_above_hull_meV_per_atom": 52, "cohesive_energy_eV_per_atom": 4.42, "band_gap_eV": 0.0, "states_at_fermi_level_per_eV_per_atom": 0.44, "unenhanced_sommerfeld_coefficient_mJ_per_K2_per_mol_of_atoms": 1.04, "density_g_per_cm3": 8.03, "volume_Å3_per_atom": 20.13, "magnetic_order": "none", "dimensions_of_bonding": 3, "is_polar": false, "nearest_neighbours_Å": {"Cu–Cu": 2.36, "Pd–Cu": 2.59, "La–Cu": 3.02}, "neighbours": {"La": "8 Cu at 3.02 to 3.50 Å, 5 Pd at 3.04 to 3.43 Å and 1 La at 3.89 Å", "Pd": "4 Cu (2 at 2.59 and 2 at 2.62 Å), 1 Pd at 2.96 Å and 5 La at 3.04 to 3.43 Å", "Cu1": "2 Cu at 2.41 Å, 4 Pd at 2.62 Å and 6 La (2 at 3.46 and 4 at 3.50 Å) [distorted icosahedron]", "Cu2": "2 Cu at 2.36 and 2.41 Å, 2 Pd at 2.59 Å and 5 La (1 at 3.02, 2 at 3.12 and 2 at 3.15 Å)"}, "lowest_mixture_of_other_formulas": [{"formula": "LaPdCu4", "space_group": "Cmmm", "share_of_atoms": 0.643, "formation_energy_eV_per_atom": -0.319, "structure_is_from": "our own calculations"}, {"formula": "LaPd", "space_group": "Cmcm", "share_of_atoms": 0.357, "formation_energy_eV_per_atom": -0.844, "structure_is_from": "the Materials Project"}], "energy_above_that_mixture_meV_per_atom": 52}, "notes_on_the_results": {"notes": ["DFT reaches this structure both by itself and after a learned potential has taken the relaxation's first steps. No distortion of lower symmetry was looked for, except any that an order of spins or orbitals brings, so the crystal may be unstable against one.", "No lower state came from starting with parallel or opposed spins."]}, "run_times": {"relaxation_and_ground_state": ["The learned potential PET-MAD, first guess at the structure, which DFT may not use (7 atoms): 10 s on 4 vCPUs (Intel Xeon).", "r²SCAN single point, 9 runs (7 atoms): from 13 s (72 k-points, spin-polarised) to 24 s (240 k-points, spin-polarised, light settings) on 4 vCPUs (AMD EPYC), summing to 2.6 min.", "r²SCAN single point, 5 runs: from 14 s (14 atoms, 120 k-points, spin-polarised, light settings) to 29 s (14 atoms, 144 k-points, spin-polarised, light settings) on 16 vCPUs (AMD EPYC), summing to 93 s.", "r²SCAN relaxation (7 atoms, 288 k-points, 8 steps): 14 s on 16 vCPUs (AMD EPYC).", "r²SCAN relaxation, 2 runs (7 atoms, 108 k-points): 14 s (2 steps) and 23 s (7 steps) on 4 vCPUs (AMD EPYC).", "r²SCAN single point with band energies (7 atoms, 300 k-points, bands at 418 k-points): 16 s on 16 vCPUs (AMD EPYC).", "Together these used 46 vCPU-minutes."]}}